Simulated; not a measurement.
{"formula": "V3Pd", "space_group": "Pm-3n", "property": "a calculation that gave no result", "of": {"calculation": "a slab", "settings": {"faces": 3, "most_electrons": 2100, "hybrid_electrons": 1200, "states": true, "thickness": 12, "hybrid": false}, "face": "(1 1 1)", "cut": "2 of 2"}, "method": {"name": "a slab, for the crystal as relaxed in r²SCAN", "program": "dft"}, "notes": ["The remaining notes are on the crystal's structure and ground state.", "r²SCAN can give a metal moments that are too large, or that the real one lacks, and can choose the wrong order."], "caution": "The crystal's structure or ground state is in some doubt; see the notes after the results.", "structure": {"cell": {"a": 4.799}, "sites": [["V", "6c", 0.25, 0, 0.5], ["Pd", "2a", 0, 0, 0]], "relaxed_in": "r²SCAN", "starting_structure": "a measured one from the Crystallography Open Database"}, "ground_state": {"method": "r²SCAN", "program": "dft", "energy_above_hull_meV_per_atom": 4, "magnetic_order": "antiferromagnetic"}, "notes_on_the_results": {"notes": ["The slab of (1 1 1) gave no values. A run needed more time or memory than it was given.", "The remaining notes are on the crystal's structure and ground state.", "Learned potentials relaxed some other structures of this formula and put them higher, and DFT didn't calculate them, so one may still be lower."]}, "run_times": {"this_calculation": ["The learned potential PET-OMat, first guess at the structure, which DFT may not use (8 atoms): 9 s on 4 vCPUs (Intel Xeon).", "The learned potential PET-OMat, screening and relaxations of candidate slabs, 3 runs (at most 96 atoms): from 48 s (1 face) to 82 s (8 faces) on 16 vCPUs, summing to 3.3 min.", "r²SCAN relaxation in a fixed cell, with its SCF unconverged, 7 runs (spin-polarised, cell with vacuum): from 21 min (32 atoms, 36 k-points) to 4.5 h (64 atoms, 24 k-points) on 16 vCPUs, summing to 15 h.", "r²SCAN relaxation in a fixed cell, 3 runs (spin-polarised, cell with vacuum): from 89 min (24 atoms, 64 k-points, 9 steps) to 2.0 h (32 atoms, 48 k-points, 7 steps) on 32 vCPUs (AMD EPYC), summing to 5.4 h.", "r²SCAN relaxation in a fixed cell, 2 runs (spin-polarised, cell with vacuum): 79 min (32 atoms, 48 k-points, 6 steps) and 2.4 h (48 atoms, 36 k-points, 8 steps) on 16 vCPUs.", "r²SCAN single point, 8 runs (spin-polarised): from 1.8 min (8 atoms, 2,016 k-points) to 65 min (48 atoms, 64 k-points, cell with vacuum) on 16 vCPUs, summing to 2.4 h.", "r²SCAN single point (32 atoms, 96 k-points, spin-polarised, cell with vacuum): 50 min on 32 vCPUs (Intel Xeon).", "r²SCAN relaxation in a fixed cell, out of memory, 2 runs (spin-polarised, cell with vacuum): 4 s (64 atoms, 24 k-points) and 6 s (48 atoms, 32 k-points) on 32 vCPUs (AMD EPYC).", "Together these used 532 vCPU-hours."]}}